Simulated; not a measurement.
{"material": "amorphous Si₀.₇Mg₀.₃O₁.₇ on GaN", "family": "amorphous insulators on GaN and silicon carbide", "design": {"channel": "GaN", "host": "Si", "guest": "Mg", "share": 0.3, "nitrogen": 0}, "what": "one periodic stack of amorphous Si₀.₇Mg₀.₃O₁.₇ and GaN(0001), with two interfaces", "formula": "Ga120Mg14H18N120O89Si33", "method": "Quenched from the melt with the learned potential PET-MAD, and partly relaxed in r²SCAN with the channel's inner planes held. The barriers use this stack's line-up, HSE06 edges for the channel, and dielectric-dependent PBE0 edges for the vibrating glass. The channel is two mirrored halves, whose backs are capped with hydrogen and face each other across a gap.", "check_against_measurements": {"summary": "Barriers for holes were compared with 18 photoemission values from three groups, mostly of simple oxides on GaN. A change of insulator within one group's values was 0.63 eV off, against 1.03 eV for predicting no change, but among the metal oxides alone it was hardly better than predicting no change. Barriers for electrons failed the same check (1.6 eV off, no better than no change), and oxynitrides, the interface's own dipole and the other properties are unchecked.", "properties": {"barrier for holes": {"bar": "missed, with an error in a change of 0.63 eV, where 0.5 was allowed and predicting no change gives 1.03", "least_change_taken_as_resolved": "0.65 eV"}}, "failed": {"barrier for electrons": "an error in a change of 1.63 eV, against a bar of 0.50 and 1.60 for predicting no change"}}, "known_limit": "Against 12 measured cases on GaN and SiC, ten of this method's conduction edges were within about 0.8 eV, as often high as low. MgO's was about 3 eV too low, and that of an oxide of Al and Ti 1.5 eV too high. So a change in the barrier for electrons between insulators was no better than predicting none.", "caveats": ["By our own rule, a cell is partly crystallised if its cations' strongest Bragg peak is over half a perfect crystal's. Glassy ones have 0.15 to 0.4 of it, and some lie between.", "The hybrid's gaps of these glasses can miss those of real films by about 2 eV either way. Silica's is 9.9 eV against a measured 8.9 (Afanas'ev and Stesmans, 2000), and MgO's barriers on GaN are 2.3 eV for holes and 0.1 for electrons, against a measured 1.2 and 2.8 (Supardan and colleagues, 2019)."], "against_photoemission": "This very pair wasn't compared. In the check's SiO₂ on GaN, the barrier for holes is within 0.1 eV of the median of 2 series of measurements (whose values span 1.2 eV). This design may miss by another amount.", "quench_ps": 13.8, "partly_crystallised": false, "strongest_bragg_peak_of_the_cations": 0.279, "barriers_ev": {"electrons": 3.667, "holes": 1.622}, "r2scan_gap_at_one_k_point_ev": 1.534, "largest_force_left_ev_angstrom": 0.068, "structure_from_learned_potential": {"lattice_angstrom": [[9.567, 5.524, 0.0], [-9.567, 5.524, 0.0], [0.0, 0.0, 46.958]], "sites_fractional": [["Ga", 0.0065, 0.4978, 0.5986], ["Ga", 0.1655, 0.8324, 0.6017], ["Ga", 0.9977, 0.0031, 0.5942], ["Ga", 0.1686, 0.3322, 0.5952], ["Ga", 0.3411, 0.6693, 0.5982], ["Ga", 0.3277, 0.1617, 0.5958], ["Ga", 0.5014, 0.5, 0.5952], ["Ga", 0.6644, 0.8356, 0.5957], ["Ga", 0.4938, 0.0007, 0.5967], ["Ga", 0.6624, 0.3267, 0.6019], ["Ga", 0.8331, 0.6744, 0.6001], ["Ga", 0.8271, 0.173, 0.5955], ["N", 0.171, 0.6684, 0.5861], ["N", 0.3241, 0.9935, 0.5836], ["N", 0.1636, 0.1664, 0.5817], ["N", 0.3345, 0.502, 0.5832], ["N", 0.4998, 0.8354, 0.5838], ["N", 0.4976, 0.3299, 0.5837], ["N", 0.6703, 0.6716, 0.5834], ["N", 0.8267, 0.0042, 0.5828], ["N", 0.6563, 0.1657, 0.5827], ["N", 0.8342, 0.5023, 0.5887], ["N", 0.0007, 0.8329, 0.585], ["N", 0.0022, 0.333, 0.5827], ["Ga", 0.1676, 0.6676, 0.5434], ["Ga", 0.3313, 0.9984, 0.5423], ["Ga", 0.1668, 0.167, 0.541], ["Ga", 0.3335, 0.5006, 0.5418], ["Ga", 0.4998, 0.8337, 0.542], ["Ga", 0.5002, 0.3322, 0.5424], ["Ga", 0.668, 0.6676, 0.5419], ["Ga", 0.832, 0.0009, 0.5415], ["Ga", 0.6645, 0.1669, 0.5419], ["Ga", 0.8327, 0.4998, 0.544], ["Ga", 0.0008, 0.8324, 0.5429], ["Ga", 0.0005, 0.3333, 0.5416], ["N", 0.0, 0.5, 0.5286], ["N", 0.1667, 0.8333, 0.5286], ["N", 0.0, 0.0, 0.5286], ["N", 0.1667, 0.3333, 0.5286], ["N", 0.3333, 0.6667, 0.5286], ["N", 0.3333, 0.1667, 0.5286], ["N", 0.5, 0.5, 0.5286], ["N", 0.6667, 0.8333, 0.5286], ["N", 0.5, 0.0, 0.5286], ["N", 0.6667, 0.3333, 0.5286], ["N", 0.8333, 0.6667, 0.5286], ["N", 0.8333, 0.1667, 0.5286], ["Ga", 0.0, 0.5, 0.4869], ["Ga", 0.1667, 0.8333, 0.4869], ["Ga", 0.0, 0.0, 0.4869], ["Ga", 0.1667, 0.3333, 0.4869], ["Ga", 0.3333, 0.6667, 0.4869], ["Ga", 0.3333, 0.1667, 0.4869], ["Ga", 0.5, 0.5, 0.4869], ["Ga", 0.6667, 0.8333, 0.4869], ["Ga", 0.5, 0.0, 0.4869], ["Ga", 0.6667, 0.3333, 0.4869], ["Ga", 0.8333, 0.6667, 0.4869], ["Ga", 0.8333, 0.1667, 0.4869], ["N", 0.1667, 0.6667, 0.4733], ["N", 0.3333, 1.0, 0.4733], ["N", 0.1667, 0.1667, 0.4733], ["N", 0.3333, 0.5, 0.4733], ["N", 0.5, 0.8333, 0.4733], ["N", 0.5, 0.3333, 0.4733], ["N", 0.6667, 0.6667, 0.4733], ["N", 0.8333, 1.0, 0.4733], ["N", 0.6667, 0.1667, 0.4733], ["N", 0.8333, 0.5, 0.4733], ["N", 0.0, 0.8333, 0.4733], ["N", 1.0, 0.3333, 0.4733], ["Ga", 0.1667, 0.6667, 0.4316], ["Ga", 0.3333, 1.0, 0.4316], ["Ga", 0.1667, 0.1667, 0.4316], ["Ga", 0.3333, 0.5, 0.4316], ["Ga", 0.5, 0.8333, 0.4316], ["Ga", 0.5, 0.3333, 0.4316], ["Ga", 0.6667, 0.6667, 0.4316], ["Ga", 0.8333, 1.0, 0.4316], ["Ga", 0.6667, 0.1667, 0.4316], ["Ga", 0.8333, 0.5, 0.4316], ["Ga", 0.0, 0.8333, 0.4316], ["Ga", 1.0, 0.3333, 0.4316], ["N", 0.0, 0.5, 0.4179], ["N", 0.1667, 0.8333, 0.4179], ["N", 0.0, 0.0, 0.4179], ["N", 0.1667, 0.3333, 0.4179], ["N", 0.3333, 0.6667, 0.4179], ["N", 0.3333, 0.1667, 0.4179], ["N", 0.5, 0.5, 0.4179], ["N", 0.6667, 0.8333, 0.4179], ["N", 0.5, 0.0, 0.4179], ["N", 0.6667, 0.3333, 0.4179], ["N", 0.8333, 0.6667, 0.4179], ["N", 0.8333, 0.1667, 0.4179], ["Ga", 0.0, 0.5, 0.3763], ["Ga", 0.1667, 0.8333, 0.3763], ["Ga", 0.0, 0.0, 0.3763], ["Ga", 0.1667, 0.3333, 0.3763], ["Ga", 0.3333, 0.6667, 0.3763], ["Ga", 0.3333, 0.1667, 0.3763], ["Ga", 0.5, 0.5, 0.3763], ["Ga", 0.6667, 0.8333, 0.3763], ["Ga", 0.5, 0.0, 0.3763], ["Ga", 0.6667, 0.3333, 0.3763], ["Ga", 0.8333, 0.6667, 0.3763], ["Ga", 0.8333, 0.1667, 0.3763], ["N", 0.1667, 0.6667, 0.3626], ["N", 0.3333, 1.0, 0.3626], ["N", 0.1667, 0.1667, 0.3626], ["N", 0.3333, 0.5, 0.3626], ["N", 0.5, 0.8333, 0.3626], ["N", 0.5, 0.3333, 0.3626], ["N", 0.6667, 0.6667, 0.3626], ["N", 0.8333, 1.0, 0.3626], ["N", 0.6667, 0.1667, 0.3626], ["N", 0.8333, 0.5, 0.3626], ["N", 0.0, 0.8333, 0.3626], ["N", 1.0, 0.3333, 0.3626], ["H", 0.3333, 1.0, 0.3409], ["H", 0.1667, 0.1667, 0.3409], ["H", 0.3333, 0.5, 0.3409], ["H", 0.5, 0.8333, 0.3409], ["H", 0.6667, 0.6667, 0.3409], ["H", 0.6667, 0.1667, 0.3409], ["H", 0.8333, 0.5, 0.3409], ["H", 0.0, 0.8333, 0.3409], ["H", 1.0, 0.3333, 0.3409], ["Ga", 0.9999, 0.4992, 0.9977], ["Ga", 0.1751, 0.838, 0.9997], ["Ga", 0.006, 0.0039, 0.0001], ["Ga", 0.1721, 0.3349, 0.004], ["Ga", 0.3392, 0.6599, 0.002], ["Ga", 0.341, 0.1707, 0.0008], ["Ga", 0.5124, 0.5004, 0.001], ["Ga", 0.6672, 0.839, 0.9999], ["Ga", 0.5021, 0.0037, 0.9999], ["Ga", 0.6791, 0.3358, 0.0004], ["Ga", 0.8435, 0.679, 0.9993], ["Ga", 0.8426, 0.1683, 0.0001], ["N", 0.1704, 0.6652, 0.0113], ["N", 0.3366, 0.0033, 0.0146], ["N", 0.1727, 0.1671, 0.0147], ["N", 0.3431, 0.4965, 0.0154], ["N", 0.4983, 0.8351, 0.0143], ["N", 0.5117, 0.3353, 0.0144], ["N", 0.6708, 0.6722, 0.0129], ["N", 0.8372, 0.9992, 0.0136], ["N", 0.6744, 0.1672, 0.0128], ["N", 0.8387, 0.5075, 0.0129], ["N", 0.0111, 0.8404, 0.0139], ["N", 0.0049, 0.339, 0.0145], ["Ga", 0.1664, 0.6662, 0.0545], ["Ga", 0.3335, 0.0002, 0.0555], ["Ga", 0.1674, 0.1657, 0.0559], ["Ga", 0.3349, 0.4995, 0.0564], ["Ga", 0.5, 0.8341, 0.0555], ["Ga", 0.5014, 0.3335, 0.0557], ["Ga", 0.6674, 0.6677, 0.055], ["Ga", 0.8339, 0.9997, 0.0552], ["Ga", 0.6675, 0.1665, 0.055], ["Ga", 0.8342, 0.5013, 0.0548], ["Ga", 0.0018, 0.8347, 0.0552], ["Ga", 0.9999, 0.3345, 0.0556], ["N", 0.0, 0.5, 0.0689], ["N", 0.1667, 0.8333, 0.0689], ["N", 0.0, 0.0, 0.0689], ["N", 0.1667, 0.3333, 0.0689], ["N", 0.3333, 0.6667, 0.0689], ["N", 0.3333, 0.1667, 0.0689], ["N", 0.5, 0.5, 0.0689], ["N", 0.6667, 0.8333, 0.0689], ["N", 0.5, 0.0, 0.0689], ["N", 0.6667, 0.3333, 0.0689], ["N", 0.8333, 0.6667, 0.0689], ["N", 0.8333, 0.1667, 0.0689], ["Ga", 0.0, 0.5, 0.1106], ["Ga", 0.1667, 0.8333, 0.1106], ["Ga", 0.0, 0.0, 0.1106], ["Ga", 0.1667, 0.3333, 0.1106], ["Ga", 0.3333, 0.6667, 0.1106], ["Ga", 0.3333, 0.1667, 0.1106], ["Ga", 0.5, 0.5, 0.1106], ["Ga", 0.6667, 0.8333, 0.1106], ["Ga", 0.5, 0.0, 0.1106], ["Ga", 0.6667, 0.3333, 0.1106], ["Ga", 0.8333, 0.6667, 0.1106], ["Ga", 0.8333, 0.1667, 0.1106], ["N", 0.1667, 0.6667, 0.1242], ["N", 0.3333, 1.0, 0.1242], ["N", 0.1667, 0.1667, 0.1242], ["N", 0.3333, 0.5, 0.1242], ["N", 0.5, 0.8333, 0.1242], ["N", 0.5, 0.3333, 0.1242], ["N", 0.6667, 0.6667, 0.1242], ["N", 0.8333, 1.0, 0.1242], ["N", 0.6667, 0.1667, 0.1242], ["N", 0.8333, 0.5, 0.1242], ["N", 0.0, 0.8333, 0.1242], ["N", 1.0, 0.3333, 0.1242], ["Ga", 0.1667, 0.6667, 0.1659], ["Ga", 0.3333, 1.0, 0.1659], ["Ga", 0.1667, 0.1667, 0.1659], ["Ga", 0.3333, 0.5, 0.1659], ["Ga", 0.5, 0.8333, 0.1659], ["Ga", 0.5, 0.3333, 0.1659], ["Ga", 0.6667, 0.6667, 0.1659], ["Ga", 0.8333, 1.0, 0.1659], ["Ga", 0.6667, 0.1667, 0.1659], ["Ga", 0.8333, 0.5, 0.1659], ["Ga", 0.0, 0.8333, 0.1659], ["Ga", 1.0, 0.3333, 0.1659], ["N", 0.0, 0.5, 0.1796], ["N", 0.1667, 0.8333, 0.1796], ["N", 0.0, 0.0, 0.1796], ["N", 0.1667, 0.3333, 0.1796], ["N", 0.3333, 0.6667, 0.1796], ["N", 0.3333, 0.1667, 0.1796], ["N", 0.5, 0.5, 0.1796], ["N", 0.6667, 0.8333, 0.1796], ["N", 0.5, 0.0, 0.1796], ["N", 0.6667, 0.3333, 0.1796], ["N", 0.8333, 0.6667, 0.1796], ["N", 0.8333, 0.1667, 0.1796], ["Ga", 0.0, 0.5, 0.2212], ["Ga", 0.1667, 0.8333, 0.2212], ["Ga", 0.0, 0.0, 0.2212], ["Ga", 0.1667, 0.3333, 0.2212], ["Ga", 0.3333, 0.6667, 0.2212], ["Ga", 0.3333, 0.1667, 0.2212], ["Ga", 0.5, 0.5, 0.2212], ["Ga", 0.6667, 0.8333, 0.2212], ["Ga", 0.5, 0.0, 0.2212], ["Ga", 0.6667, 0.3333, 0.2212], ["Ga", 0.8333, 0.6667, 0.2212], ["Ga", 0.8333, 0.1667, 0.2212], ["N", 0.1667, 0.6667, 0.2349], ["N", 0.3333, 1.0, 0.2349], ["N", 0.1667, 0.1667, 0.2349], ["N", 0.3333, 0.5, 0.2349], ["N", 0.5, 0.8333, 0.2349], ["N", 0.5, 0.3333, 0.2349], ["N", 0.6667, 0.6667, 0.2349], ["N", 0.8333, 1.0, 0.2349], ["N", 0.6667, 0.1667, 0.2349], ["N", 0.8333, 0.5, 0.2349], ["N", 0.0, 0.8333, 0.2349], ["N", 1.0, 0.3333, 0.2349], ["H", 0.3333, 1.0, 0.2566], ["H", 0.1667, 0.1667, 0.2566], ["H", 0.3333, 0.5, 0.2566], ["H", 0.5, 0.8333, 0.2566], ["H", 0.6667, 0.6667, 0.2566], ["H", 0.6667, 0.1667, 0.2566], ["H", 0.8333, 0.5, 0.2566], ["H", 0.0, 0.8333, 0.2566], ["H", 1.0, 0.3333, 0.2566], ["O", 0.6525, 0.8951, 0.8828], ["O", 0.5444, 0.4772, 0.9587], ["O", 0.6221, 0.2808, 0.8216], ["Si", 0.0327, 0.1932, 0.9507], ["O", 0.5883, 0.1165, 0.6827], ["O", 0.127, 0.7846, 0.6407], ["O", 0.0993, 0.3951, 0.872], ["Mg", 0.5216, 0.5124, 0.7133], ["O", 0.0553, 0.1627, 0.7698], ["Si", 0.9272, 0.853, 0.813], ["O", 0.5313, 0.6803, 0.9216], ["Si", 0.1529, 0.3978, 0.8378], ["Mg", 0.023, 0.8799, 0.9407], ["O", 0.0612, 0.9353, 0.9003], ["O", 0.5342, 0.5251, 0.6332], ["O", 0.3833, 0.6613, 0.6373], ["Mg", 0.4598, 0.4023, 0.7791], ["O", 0.3684, 0.6496, 0.7888], ["O", 0.4884, 0.9793, 0.8551], ["Si", 0.2203, 0.0017, 0.8892], ["O", 0.9624, 0.1462, 0.7183], ["Si", 0.7571, 0.84, 0.7569], ["Si", 0.5148, 0.7381, 0.6607], ["O", 0.8899, 0.499, 0.7733], ["O", 0.0594, 0.0082, 0.8096], ["O", 0.7866, 0.0014, 0.7586], ["Si", 0.2367, 0.6558, 0.804], ["O", 0.9526, 0.9992, 0.6313], ["Mg", 0.668, 0.306, 0.6883], ["Si", 0.6264, 0.4172, 0.8355], ["O", 0.8635, 0.9508, 0.68], ["O", 0.1539, 0.6831, 0.7794], ["O", 0.8783, 0.8338, 0.8458], ["O", 0.3647, 0.4127, 0.9043], ["O", 0.8017, 0.2494, 0.6286], ["O", 0.5219, 0.3074, 0.9145], ["Si", 0.5479, 0.4221, 0.6548], ["Si", 0.133, 0.1728, 0.7999], ["Mg", 0.7263, 0.6308, 0.9356], ["Si", 0.5963, 0.3286, 0.7421], ["Mg", 0.5108, 0.6104, 0.8316], ["O", 0.864, 0.7405, 0.963], ["O", 0.3971, 0.4926, 0.7484], ["O", 0.1899, 0.8625, 0.9596], ["O", 0.6192, 0.4812, 0.7467], ["Mg", 0.8534, 0.6024, 0.6715], ["O", 0.5053, 0.3566, 0.8609], ["Si", 0.3454, 0.941, 0.8376], ["Si", 0.9302, 0.1496, 0.7513], ["O", 0.6801, 0.3342, 0.9584], ["Mg", 0.8035, 0.6622, 0.8706], ["O", 0.8355, 0.7265, 0.6418], ["O", 0.5303, 0.6451, 0.684], ["O", 0.3181, 0.4694, 0.8422], ["O", 0.894, 0.1316, 0.8753], ["O", 0.1345, 0.9963, 0.7257], ["Si", 0.8554, 0.4297, 0.9331], ["Si", 0.0012, 0.6649, 0.7762], ["Mg", 0.6608, 0.9411, 0.798], ["O", 0.2908, 0.7851, 0.8254], ["O", 0.5973, 0.6304, 0.8699], ["O", 0.4884, 0.8522, 0.6764], ["O", 0.38, 0.2135, 0.9626], ["Si", 0.1619, 0.8036, 0.6742], ["O", 0.4538, 0.9822, 0.6341], ["Si", 0.9757, 0.1194, 0.6855], ["O", 0.0135, 0.7807, 0.6912], ["Si", 0.5373, 0.1573, 0.7992], ["O", 0.3917, 0.3238, 0.67], ["O", 0.9007, 0.2727, 0.7596], ["O", 0.383, 0.6209, 0.9653], ["Si", 0.2448, 0.2302, 0.6523], ["O", 0.0329, 0.0479, 0.9601], ["Si", 0.187, 0.5747, 0.7122], ["O", 0.8475, 0.822, 0.7321], ["O", 0.9674, 0.7381, 0.8021], ["Si", 0.6332, 0.7471, 0.8933], ["Si", 0.3427, 0.9253, 0.9425], ["Mg", 0.3513, 0.4465, 0.9441], ["O", 0.1792, 0.6789, 0.6877], ["O", 0.5755, 0.8181, 0.8298], ["O", 0.5751, 0.4961, 0.8128], ["O", 0.5864, 0.7559, 0.7555], ["O", 0.964, 0.4821, 0.9592], ["O", 0.8885, 0.3386, 0.9102], ["Si", 0.5225, 0.8537, 0.8595], ["Si", 0.9127, 0.3409, 0.6531], ["O", 0.3161, 0.672, 0.7343], ["Si", 0.4709, 0.9849, 0.6679], ["O", 0.6675, 0.8304, 0.6392], ["O", 0.1754, 0.3261, 0.9646], ["O", 0.6293, 0.8615, 0.9626], ["O", 0.076, 0.2453, 0.8235], ["Mg", 0.3032, 0.1107, 0.7057], ["O", 0.797, 0.8294, 0.7905], ["O", 0.2813, 0.1659, 0.8849], ["O", 0.6101, 0.0719, 0.7906], ["O", 0.3834, 0.8067, 0.9337], ["O", 0.489, 0.2539, 0.7162], ["O", 0.057, 0.2355, 0.9177], ["O", 0.1356, 0.1509, 0.6784], ["O", 0.0344, 0.4991, 0.7283], ["O", 0.7763, 0.5138, 0.8486], ["O", 0.7458, 0.3419, 0.7305], ["Si", 0.4882, 0.7579, 0.946], ["O", 0.653, 0.4873, 0.6822], ["O", 0.2279, 0.9319, 0.8595], ["O", 0.3807, 0.0526, 0.8125], ["O", 0.9502, 0.2315, 0.6685], ["O", 0.0503, 0.4671, 0.6363], ["O", 0.6049, 0.3294, 0.6391], ["O", 0.3076, 0.9523, 0.6814], ["O", 0.398, 0.7189, 0.874], ["Mg", 0.9115, 0.9667, 0.8783], ["O", 0.3168, 0.9843, 0.9134], ["Si", 0.8974, 0.4061, 0.7474], ["Si", 0.0062, 0.8452, 0.7243], ["Mg", 0.224, 0.4992, 0.6556], ["Si", 0.8334, 0.8726, 0.6491], ["O", 0.4722, 0.027, 0.9625], ["O", 0.0086, 0.7344, 0.7458], ["Mg", 0.3212, 0.5288, 0.8809], ["Si", 0.9729, 0.2704, 0.8928], ["O", 0.2673, 0.1248, 0.6329], ["O", 0.2117, 0.4664, 0.695], ["Si", 0.4129, 0.6397, 0.7555], ["O", 0.2942, 0.2583, 0.7962], ["O", 0.8161, 0.535, 0.9187], ["O", 0.1292, 0.5092, 0.8193], ["O", 0.2066, 0.3333, 0.6347], ["Si", 0.5285, 0.3207, 0.9483], ["O", 0.7868, 0.7786, 0.9047], ["Si", 0.42, 0.3151, 0.8896], ["O", 0.8599, 0.4241, 0.6729], ["O", 0.8914, 0.1815, 0.9628], ["O", 0.5237, 0.2409, 0.771]]}, "structure_after_r2scan": {"lattice_angstrom": [[9.567, 5.524, 0.0], [-9.567, 5.524, 0.0], [0.0, 0.0, 46.958]], "sites_fractional": [["Ga", 0.0036, 0.4967, 0.5987], ["Ga", 0.1635, 0.8309, 0.6016], ["Ga", 0.995, 0.0006, 0.5946], ["Ga", 0.1658, 0.3304, 0.5951], ["Ga", 0.3385, 0.6673, 0.5983], ["Ga", 0.326, 0.1612, 0.5957], ["Ga", 0.4996, 0.4988, 0.5952], ["Ga", 0.6621, 0.8341, 0.5961], ["Ga", 0.4884, 0.9961, 0.5967], ["Ga", 0.6605, 0.3243, 0.6023], ["Ga", 0.831, 0.673, 0.6003], ["Ga", 0.8234, 0.1715, 0.5951], ["N", 0.169, 0.6669, 0.586], ["N", 0.3213, 0.9931, 0.5833], ["N", 0.1607, 0.1642, 0.5818], ["N", 0.3323, 0.5001, 0.5831], ["N", 0.4978, 0.8328, 0.5836], ["N", 0.4964, 0.3292, 0.5837], ["N", 0.6685, 0.671, 0.5835], ["N", 0.8244, 0.003, 0.583], ["N", 0.6508, 0.1617, 0.5826], ["N", 0.8315, 0.5007, 0.5886], ["N", 0.9983, 0.8314, 0.5849], ["N", 0.9995, 0.3318, 0.5826], ["Ga", 0.1674, 0.6675, 0.5435], ["Ga", 0.331, 0.9985, 0.5423], ["Ga", 0.1664, 0.1667, 0.5412], ["Ga", 0.3333, 0.5005, 0.5419], ["Ga", 0.4997, 0.8334, 0.5421], ["Ga", 0.5, 0.3321, 0.5426], ["Ga", 0.668, 0.6676, 0.5421], ["Ga", 0.8317, 0.0007, 0.5417], ["Ga", 0.6635, 0.1664, 0.542], ["Ga", 0.8322, 0.4997, 0.5442], ["Ga", 0.0005, 0.8321, 0.543], ["Ga", 0.0004, 0.3334, 0.5417], ["N", 0.0, 0.5, 0.5286], ["N", 0.1667, 0.8333, 0.5286], ["N", 0.0, 0.0, 0.5286], ["N", 0.1667, 0.3333, 0.5286], ["N", 0.3333, 0.6667, 0.5286], ["N", 0.3333, 0.1667, 0.5286], ["N", 0.5, 0.5, 0.5286], ["N", 0.6667, 0.8333, 0.5286], ["N", 0.5, 0.0, 0.5286], ["N", 0.6667, 0.3333, 0.5286], ["N", 0.8333, 0.6667, 0.5286], ["N", 0.8333, 0.1667, 0.5286], ["Ga", 0.0, 0.5, 0.4869], ["Ga", 0.1667, 0.8333, 0.4869], ["Ga", 0.0, 0.0, 0.4869], ["Ga", 0.1667, 0.3333, 0.4869], ["Ga", 0.3333, 0.6667, 0.4869], ["Ga", 0.3333, 0.1667, 0.4869], ["Ga", 0.5, 0.5, 0.4869], ["Ga", 0.6667, 0.8333, 0.4869], ["Ga", 0.5, 0.0, 0.4869], ["Ga", 0.6667, 0.3333, 0.4869], ["Ga", 0.8333, 0.6667, 0.4869], ["Ga", 0.8333, 0.1667, 0.4869], ["N", 0.1667, 0.6667, 0.4733], ["N", 0.3333, 1.0, 0.4733], ["N", 0.1667, 0.1667, 0.4733], ["N", 0.3333, 0.5, 0.4733], ["N", 0.5, 0.8333, 0.4733], ["N", 0.5, 0.3333, 0.4733], ["N", 0.6667, 0.6667, 0.4733], ["N", 0.8333, 1.0, 0.4733], ["N", 0.6667, 0.1667, 0.4733], ["N", 0.8333, 0.5, 0.4733], ["N", 0.0, 0.8333, 0.4733], ["N", 1.0, 0.3333, 0.4733], ["Ga", 0.1667, 0.6667, 0.4316], ["Ga", 0.3333, 1.0, 0.4316], ["Ga", 0.1667, 0.1667, 0.4316], ["Ga", 0.3333, 0.5, 0.4316], ["Ga", 0.5, 0.8333, 0.4316], ["Ga", 0.5, 0.3333, 0.4316], ["Ga", 0.6667, 0.6667, 0.4316], ["Ga", 0.8333, 1.0, 0.4316], ["Ga", 0.6667, 0.1667, 0.4316], ["Ga", 0.8333, 0.5, 0.4316], ["Ga", 0.0, 0.8333, 0.4316], ["Ga", 1.0, 0.3333, 0.4316], ["N", 0.0, 0.5, 0.4179], ["N", 0.1667, 0.8333, 0.4179], ["N", 0.0, 0.0, 0.4179], ["N", 0.1667, 0.3333, 0.4179], ["N", 0.3333, 0.6667, 0.4179], ["N", 0.3333, 0.1667, 0.4179], ["N", 0.5, 0.5, 0.4179], ["N", 0.6667, 0.8333, 0.4179], ["N", 0.5, 0.0, 0.4179], ["N", 0.6667, 0.3333, 0.4179], ["N", 0.8333, 0.6667, 0.4179], ["N", 0.8333, 0.1667, 0.4179], ["Ga", 0.0, 0.5, 0.3763], ["Ga", 0.1667, 0.8333, 0.3763], ["Ga", 0.0, 0.0, 0.3763], ["Ga", 0.1667, 0.3333, 0.3763], ["Ga", 0.3333, 0.6667, 0.3763], ["Ga", 0.3333, 0.1667, 0.3763], ["Ga", 0.5, 0.5, 0.3763], ["Ga", 0.6667, 0.8333, 0.3763], ["Ga", 0.5, 0.0, 0.3763], ["Ga", 0.6667, 0.3333, 0.3763], ["Ga", 0.8333, 0.6667, 0.3763], ["Ga", 0.8333, 0.1667, 0.3763], ["N", 0.1667, 0.6667, 0.3626], ["N", 0.3333, 1.0, 0.3626], ["N", 0.1667, 0.1667, 0.3626], ["N", 0.3333, 0.5, 0.3626], ["N", 0.5, 0.8333, 0.3626], ["N", 0.5, 0.3333, 0.3626], ["N", 0.6667, 0.6667, 0.3626], ["N", 0.8333, 1.0, 0.3626], ["N", 0.6667, 0.1667, 0.3626], ["N", 0.8333, 0.5, 0.3626], ["N", 0.0, 0.8333, 0.3626], ["N", 1.0, 0.3333, 0.3626], ["H", 0.3333, 1.0, 0.3409], ["H", 0.1667, 0.1667, 0.3409], ["H", 0.3333, 0.5, 0.3409], ["H", 0.5, 0.8333, 0.3409], ["H", 0.6667, 0.6667, 0.3409], ["H", 0.6667, 0.1667, 0.3409], ["H", 0.8333, 0.5, 0.3409], ["H", 0.0, 0.8333, 0.3409], ["H", 1.0, 0.3333, 0.3409], ["Ga", 0.9974, 0.4975, 0.9971], ["Ga", 0.1752, 0.8375, 0.9996], ["Ga", 0.0058, 0.0049, 0.9996], ["Ga", 0.1721, 0.3354, 0.0033], ["Ga", 0.3386, 0.6608, 0.0023], ["Ga", 0.3394, 0.1695, 0.0008], ["Ga", 0.511, 0.4994, 0.001], ["Ga", 0.6668, 0.8387, 0.9999], ["Ga", 0.5016, 0.0035, 0.9996], ["Ga", 0.677, 0.3349, 0.0003], ["Ga", 0.8424, 0.6788, 0.9992], ["Ga", 0.8427, 0.1679, 1.0], ["N", 0.1684, 0.6639, 0.0113], ["N", 0.3365, 0.003, 0.0146], ["N", 0.1722, 0.1677, 0.0146], ["N", 0.3424, 0.4964, 0.0153], ["N", 0.4985, 0.8358, 0.0144], ["N", 0.5105, 0.3344, 0.0144], ["N", 0.6699, 0.6715, 0.0129], ["N", 0.8371, 0.9988, 0.0137], ["N", 0.6742, 0.1674, 0.0126], ["N", 0.8371, 0.5065, 0.0127], ["N", 0.0111, 0.8411, 0.0136], ["N", 0.0052, 0.3392, 0.0143], ["Ga", 0.1659, 0.6658, 0.0544], ["Ga", 0.3334, 0.0002, 0.0555], ["Ga", 0.1672, 0.1659, 0.0557], ["Ga", 0.3347, 0.4992, 0.0563], ["Ga", 0.5001, 0.8344, 0.0555], ["Ga", 0.5013, 0.3334, 0.0556], ["Ga", 0.6672, 0.6676, 0.0549], ["Ga", 0.8339, 0.9997, 0.0551], ["Ga", 0.6675, 0.1664, 0.0548], ["Ga", 0.834, 0.5012, 0.0547], ["Ga", 0.0018, 0.835, 0.055], ["Ga", 0.0002, 0.3347, 0.0554], ["N", 0.0, 0.5, 0.0689], ["N", 0.1667, 0.8333, 0.0689], ["N", 0.0, 0.0, 0.0689], ["N", 0.1667, 0.3333, 0.0689], ["N", 0.3333, 0.6667, 0.0689], ["N", 0.3333, 0.1667, 0.0689], ["N", 0.5, 0.5, 0.0689], ["N", 0.6667, 0.8333, 0.0689], ["N", 0.5, 0.0, 0.0689], ["N", 0.6667, 0.3333, 0.0689], ["N", 0.8333, 0.6667, 0.0689], ["N", 0.8333, 0.1667, 0.0689], ["Ga", 0.0, 0.5, 0.1106], ["Ga", 0.1667, 0.8333, 0.1106], ["Ga", 0.0, 0.0, 0.1106], ["Ga", 0.1667, 0.3333, 0.1106], ["Ga", 0.3333, 0.6667, 0.1106], ["Ga", 0.3333, 0.1667, 0.1106], ["Ga", 0.5, 0.5, 0.1106], ["Ga", 0.6667, 0.8333, 0.1106], ["Ga", 0.5, 0.0, 0.1106], ["Ga", 0.6667, 0.3333, 0.1106], ["Ga", 0.8333, 0.6667, 0.1106], ["Ga", 0.8333, 0.1667, 0.1106], ["N", 0.1667, 0.6667, 0.1242], ["N", 0.3333, 1.0, 0.1242], ["N", 0.1667, 0.1667, 0.1242], ["N", 0.3333, 0.5, 0.1242], ["N", 0.5, 0.8333, 0.1242], ["N", 0.5, 0.3333, 0.1242], ["N", 0.6667, 0.6667, 0.1242], ["N", 0.8333, 1.0, 0.1242], ["N", 0.6667, 0.1667, 0.1242], ["N", 0.8333, 0.5, 0.1242], ["N", 0.0, 0.8333, 0.1242], ["N", 1.0, 0.3333, 0.1242], ["Ga", 0.1667, 0.6667, 0.1659], ["Ga", 0.3333, 1.0, 0.1659], ["Ga", 0.1667, 0.1667, 0.1659], ["Ga", 0.3333, 0.5, 0.1659], ["Ga", 0.5, 0.8333, 0.1659], ["Ga", 0.5, 0.3333, 0.1659], ["Ga", 0.6667, 0.6667, 0.1659], ["Ga", 0.8333, 1.0, 0.1659], ["Ga", 0.6667, 0.1667, 0.1659], ["Ga", 0.8333, 0.5, 0.1659], ["Ga", 0.0, 0.8333, 0.1659], ["Ga", 1.0, 0.3333, 0.1659], ["N", 0.0, 0.5, 0.1796], ["N", 0.1667, 0.8333, 0.1796], ["N", 0.0, 0.0, 0.1796], ["N", 0.1667, 0.3333, 0.1796], ["N", 0.3333, 0.6667, 0.1796], ["N", 0.3333, 0.1667, 0.1796], ["N", 0.5, 0.5, 0.1796], ["N", 0.6667, 0.8333, 0.1796], ["N", 0.5, 0.0, 0.1796], ["N", 0.6667, 0.3333, 0.1796], ["N", 0.8333, 0.6667, 0.1796], ["N", 0.8333, 0.1667, 0.1796], ["Ga", 0.0, 0.5, 0.2212], ["Ga", 0.1667, 0.8333, 0.2212], ["Ga", 0.0, 0.0, 0.2212], ["Ga", 0.1667, 0.3333, 0.2212], ["Ga", 0.3333, 0.6667, 0.2212], ["Ga", 0.3333, 0.1667, 0.2212], ["Ga", 0.5, 0.5, 0.2212], ["Ga", 0.6667, 0.8333, 0.2212], ["Ga", 0.5, 0.0, 0.2212], ["Ga", 0.6667, 0.3333, 0.2212], ["Ga", 0.8333, 0.6667, 0.2212], ["Ga", 0.8333, 0.1667, 0.2212], ["N", 0.1667, 0.6667, 0.2349], ["N", 0.3333, 1.0, 0.2349], ["N", 0.1667, 0.1667, 0.2349], ["N", 0.3333, 0.5, 0.2349], ["N", 0.5, 0.8333, 0.2349], ["N", 0.5, 0.3333, 0.2349], ["N", 0.6667, 0.6667, 0.2349], ["N", 0.8333, 1.0, 0.2349], ["N", 0.6667, 0.1667, 0.2349], ["N", 0.8333, 0.5, 0.2349], ["N", 0.0, 0.8333, 0.2349], ["N", 1.0, 0.3333, 0.2349], ["H", 0.3333, 1.0, 0.2566], ["H", 0.1667, 0.1667, 0.2566], ["H", 0.3333, 0.5, 0.2566], ["H", 0.5, 0.8333, 0.2566], ["H", 0.6667, 0.6667, 0.2566], ["H", 0.6667, 0.1667, 0.2566], ["H", 0.8333, 0.5, 0.2566], ["H", 0.0, 0.8333, 0.2566], ["H", 1.0, 0.3333, 0.2566], ["O", 0.608, 0.8596, 0.884], ["O", 0.5398, 0.4722, 0.9593], ["O", 0.5912, 0.2519, 0.82], ["Si", 0.0343, 0.195, 0.9502], ["O", 0.5815, 0.1046, 0.6762], ["O", 0.1098, 0.7769, 0.6398], ["O", 0.0471, 0.3619, 0.8698], ["Mg", 0.5037, 0.4999, 0.7135], ["O", 0.0163, 0.1289, 0.7694], ["Si", 0.8976, 0.8418, 0.8112], ["O", 0.5308, 0.6673, 0.9241], ["Si", 0.1137, 0.3656, 0.8368], ["Mg", 0.0234, 0.8767, 0.9415], ["O", 0.053, 0.9244, 0.9013], ["O", 0.5305, 0.5249, 0.6331], ["O", 0.377, 0.654, 0.6371], ["Mg", 0.4332, 0.3911, 0.7777], ["O", 0.3358, 0.6424, 0.7876], ["O", 0.4511, 0.9385, 0.8563], ["Si", 0.2112, 0.9945, 0.8897], ["O", 0.9695, 0.1635, 0.7166], ["Si", 0.7326, 0.8415, 0.7549], ["Si", 0.5059, 0.7311, 0.6609], ["O", 0.8556, 0.4804, 0.7708], ["O", 0.0435, 0.9857, 0.808], ["O", 0.7629, 0.9959, 0.748], ["Si", 0.1992, 0.6321, 0.804], ["O", 0.9451, 0.9895, 0.6315], ["Mg", 0.6488, 0.2883, 0.6863], ["Si", 0.6023, 0.391, 0.8338], ["O", 0.8578, 0.9464, 0.6805], ["O", 0.1152, 0.666, 0.7809], ["O", 0.854, 0.8187, 0.8443], ["O", 0.3476, 0.4057, 0.9038], ["O", 0.7945, 0.2513, 0.6273], ["O", 0.5114, 0.3081, 0.9141], ["Si", 0.5404, 0.4217, 0.6553], ["Si", 0.1059, 0.1486, 0.798], ["Mg", 0.724, 0.629, 0.9353], ["Si", 0.5633, 0.2818, 0.7408], ["Mg", 0.4716, 0.557, 0.8369], ["O", 0.8617, 0.7373, 0.9628], ["O", 0.3836, 0.4948, 0.7477], ["O", 0.1905, 0.8588, 0.9596], ["O", 0.5696, 0.4273, 0.7464], ["Mg", 0.8402, 0.589, 0.6717], ["O", 0.4811, 0.3394, 0.8595], ["Si", 0.3155, 0.9121, 0.8378], ["Si", 0.9112, 0.1409, 0.7485], ["O", 0.6731, 0.3279, 0.9576], ["Mg", 0.7841, 0.6408, 0.8681], ["O", 0.8242, 0.7183, 0.642], ["O", 0.5216, 0.6372, 0.6841], ["O", 0.2756, 0.4333, 0.8446], ["O", 0.8624, 0.0951, 0.8807], ["O", 0.1003, 0.9817, 0.7254], ["Si", 0.8357, 0.4151, 0.9342], ["Si", 0.9642, 0.6457, 0.7745], ["Mg", 0.5954, 0.8664, 0.801], ["O", 0.2435, 0.7496, 0.828], ["O", 0.5833, 0.605, 0.872], ["O", 0.4696, 0.8376, 0.6771], ["O", 0.3759, 0.2059, 0.9625], ["Si", 0.1427, 0.7929, 0.6733], ["O", 0.4225, 0.9473, 0.6326], ["Si", 0.9709, 0.1165, 0.6848], ["O", 0.9946, 0.7715, 0.6902], ["Si", 0.5199, 0.1187, 0.7991], ["O", 0.3843, 0.3275, 0.6703], ["O", 0.8869, 0.265, 0.7589], ["O", 0.3802, 0.6245, 0.9657], ["Si", 0.241, 0.2291, 0.6522], ["O", 0.0348, 0.049, 0.9596], ["Si", 0.1632, 0.5632, 0.7114], ["O", 0.8152, 0.7962, 0.7326], ["O", 0.9126, 0.7146, 0.7981], ["Si", 0.6198, 0.7275, 0.8939], ["Si", 0.3429, 0.9231, 0.942], ["Mg", 0.3563, 0.4582, 0.9431], ["O", 0.1558, 0.6653, 0.6863], ["O", 0.5129, 0.7537, 0.8336], ["O", 0.548, 0.4714, 0.812], ["O", 0.56, 0.7564, 0.7577], ["O", 0.953, 0.4723, 0.959], ["O", 0.8572, 0.3143, 0.9117], ["Si", 0.4699, 0.8043, 0.8627], ["Si", 0.904, 0.3348, 0.6526], ["O", 0.2899, 0.6651, 0.7334], ["Si", 0.4516, 0.9676, 0.6664], ["O", 0.6598, 0.8268, 0.6399], ["O", 0.1787, 0.328, 0.9638], ["O", 0.6307, 0.8615, 0.9626], ["O", 0.046, 0.2139, 0.8226], ["Mg", 0.2718, 0.0865, 0.7057], ["O", 0.7724, 0.843, 0.7897], ["O", 0.2662, 0.1579, 0.8864], ["O", 0.5976, 0.0328, 0.7962], ["O", 0.3888, 0.8092, 0.9329], ["O", 0.4648, 0.2103, 0.7135], ["O", 0.0508, 0.2424, 0.9174], ["O", 0.1297, 0.143, 0.6777], ["O", 0.0093, 0.4866, 0.7266], ["O", 0.7527, 0.4884, 0.8465], ["O", 0.7217, 0.3185, 0.7283], ["Si", 0.4898, 0.7579, 0.946], ["O", 0.6417, 0.4784, 0.6833], ["O", 0.2086, 0.9254, 0.8593], ["O", 0.3592, 0.0159, 0.8111], ["O", 0.9406, 0.22, 0.6655], ["O", 0.0424, 0.4631, 0.6363], ["O", 0.5967, 0.3286, 0.6392], ["O", 0.2905, 0.9393, 0.6806], ["O", 0.345, 0.6786, 0.8793], ["Mg", 0.9038, 0.9464, 0.8789], ["O", 0.3129, 0.9795, 0.9129], ["Si", 0.8722, 0.3899, 0.7456], ["Si", 0.9769, 0.8281, 0.7237], ["Mg", 0.2158, 0.4947, 0.6556], ["Si", 0.8254, 0.8656, 0.6497], ["O", 0.4714, 0.0256, 0.9622], ["O", 0.986, 0.7164, 0.7436], ["Mg", 0.2536, 0.486, 0.8829], ["Si", 0.9384, 0.2446, 0.894], ["O", 0.2688, 0.127, 0.6329], ["O", 0.1945, 0.4577, 0.6948], ["Si", 0.387, 0.636, 0.755], ["O", 0.2659, 0.2402, 0.7924], ["O", 0.8048, 0.5249, 0.9189], ["O", 0.0984, 0.4775, 0.8168], ["O", 0.1995, 0.3292, 0.6345], ["Si", 0.5206, 0.3164, 0.9479], ["O", 0.7786, 0.7701, 0.9032], ["Si", 0.4045, 0.3093, 0.8894], ["O", 0.8465, 0.4117, 0.6728], ["O", 0.8929, 0.1799, 0.963], ["O", 0.508, 0.1822, 0.7682]]}, "definitions": "The barrier for holes is the channel's valence edge less the insulator's, and that for electrons is the insulator's conduction edge less the channel's. By our own rule, the glass's valence edge passes over one filled level for every 20 anions, which in oxides usually puts it 0.2 to 0.7 eV under the highest, and with nitrogen can put it further. Its conduction edge passes over up to as many empty levels that are spread over fewer than ten atoms.", "run_times": ["r²SCAN and HSE06 on the channel's crystal (4 atoms): 11 s on 16 vCPUs (Intel Xeon).", "melt, quench and vibrations of the glass with PET-MAD, 6 runs (119 atoms): 2,478 to 2,575 s each on 4 vCPUs (AMD EPYC).", "r²SCAN relaxation of the glass in the DFT code, 6 runs (119 atoms): 84 to 289 s each on 16 vCPUs (AMD EPYC).", "levels of the glass in the DFT code, once with HSE06 and twice with dielectric-dependent PBE0, 6 runs (119 atoms): 257 to 471 s each on 16 vCPUs (AMD EPYC, Intel Xeon).", "melt and quench of the insulator on the channel with PET-MAD, 10 runs (304 atoms): 686 to 1,648 s each on 16 vCPUs (AMD EPYC, Intel Xeon).", "r²SCAN relaxation of the stack in the DFT code, 10 runs (394 atoms): 387 to 840 s each on 16 vCPUs (Intel Xeon)."]}